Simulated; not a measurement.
{"series": "Al on Hf's site in different crystals", "what_changes": "the host, in order of its band gap", "about": "These values are gathered from the members' own records, and the series may have further members that aren't given here. A pair of members is compared in the methods that have both. The methods disagree on it if two put it in opposite orders, each by more than any stated margin, and it's otherwise too close to tell if one is within that margin. Signs are counted likewise. A percentage is null where the mean size is within the margin. Agreement between methods doesn't show that they're right.", "quantities": [{"quantity": "the donor level, at which it stops being positive, in eV below the conduction-band bottom", "methods_and_checks": ["Each member is one guest atom in a supercell at one k-point, corrected for the cell's size, and usually by a larger cell in r²SCAN, which in narrow gaps has four. With VASP its structures were searched for in PBEsol and relaxed in r²SCAN, with rVV10 where that is named. The hybrids HSE06 and DD-RSH-CAM, in our DFT code, start mainly from those and from each other's, and r²SCAN's levels are set against HSE06's band edges, so the three aren't independent. Spin–orbit coupling is left out. Where an element has several sites, members may be on different ones. A value that isn't settled is left out, and the members' own records have further doubts. On 104 measured levels r²SCAN was 14% of the gap off on average, which passed our mark. It missed on 3d metals on a site and in Ge. On 105 measured levels HSE06 was 13% of the gap off on average, which passed our mark. It missed on 3d metals on a site, on interstitials and in Ge. On 98 measured levels DD-RSH-CAM was 16% of the gap off on average, which passed our mark. It missed on 3d metals on a site, on interstitials, in Ge, on single acceptors, on interstitial hydrogen and on 3d metals. The tests of the method as it's run here weren't blind: the calculation, and our rules for which values count, were refined after results on those cases had been seen, though nothing was fitted to them. In earlier blind tests against measurement, all three passed our mark on hydrogen and missed it on single donors, and r²SCAN passed it on 3d metals and missed it on single acceptors. A level in the gap is never negative, so the tally of signs says nothing here."], "members": [{"member": "HfS2 (P-3m1)", "note": "It is (+1/−1) in HSE06 and DD-RSH-CAM. None is counted, though there may be one, in r²SCAN+rVV10. It has no larger supercell.", "HSE06": 1.68, "DD-RSH-CAM": 1.75}, {"member": "HfZrO4 (P-1)", "note": "It is (+1/−1) in HSE06 and DD-RSH-CAM. It rests on a trapped carrier's orbital in r²SCAN.", "r²SCAN": 4.38, "HSE06": 4.2, "DD-RSH-CAM": 4.5}, {"member": "HfZrO4 (P2_1)", "note": "It is (+1/−1) in each method.", "r²SCAN": 4.54, "HSE06": 4.4, "DD-RSH-CAM": 4.64}, {"member": "HfO2 (P2_1/c)", "note": "It is (+1/−1) in HSE06 and DD-RSH-CAM. It isn't settled in r²SCAN. It was also given starting structures that our other runs suggested, which other members may have lacked.", "HSE06": 4.56, "DD-RSH-CAM": 4.88}, {"member": "HfO2 (Pca2_1)", "note": "It is (+1/−1) in each method. It was also given starting structures that our other runs suggested, which other members may have lacked.", "r²SCAN": 4.97, "HSE06": 4.8, "DD-RSH-CAM": 5.08}, {"member": "HfO2 (P4_2/nmc)", "note": "It is (+1/−1) in each method.", "r²SCAN": 4.95, "HSE06": 4.74, "DD-RSH-CAM": 5.08}, {"member": "HfSiO4 (I4_1/amd)", "note": "It is (+1/−1) in HSE06 and DD-RSH-CAM. It isn't settled in r²SCAN.", "HSE06": 6.24, "DD-RSH-CAM": 6.76}], "agreement": {"margin": 0.05, "all methods": {"on_each_member's_sign": {"agree": 7, "disagree": 0}, "on_each_pair's_order": {"agree": 20, "disagree": 0, "too_close_to_tell": 1}}, "DD-RSH-CAM against HSE06": {"on_each_member's_sign": {"agree": 7, "disagree": 0}, "on_each_pair's_order": {"agree": 20, "disagree": 0, "too_close_to_tell": 1}, "mean_difference": 0.296, "mean_absolute_difference_as_percent_of_the_mean_size": 6.8, "mean_absolute_difference_in_changes_between_members_as_percent_of_their_mean_size": 10.4}, "r²SCAN against HSE06": {"on_each_member's_sign": {"agree": 4, "disagree": 0}, "on_each_pair's_order": {"agree": 5, "disagree": 0, "too_close_to_tell": 1}, "mean_difference": 0.175, "mean_absolute_difference_as_percent_of_the_mean_size": 3.9, "mean_absolute_difference_in_changes_between_members_as_percent_of_their_mean_size": 10.3}}}, {"quantity": "the acceptor level, at which it turns negative, in eV above the valence-band top", "methods_and_checks": ["Each member is one guest atom in a supercell at one k-point, corrected for the cell's size, and usually by a larger cell in r²SCAN, which in narrow gaps has four. With VASP its structures were searched for in PBEsol and relaxed in r²SCAN, with rVV10 where that is named. The hybrids HSE06 and DD-RSH-CAM, in our DFT code, start mainly from those and from each other's, and r²SCAN's levels are set against HSE06's band edges, so the three aren't independent. Spin–orbit coupling is left out. Where an element has several sites, members may be on different ones. A value that isn't settled is left out, and the members' own records have further doubts. On 104 measured levels r²SCAN was 14% of the gap off on average, which passed our mark. It missed on 3d metals on a site and in Ge. On 105 measured levels HSE06 was 13% of the gap off on average, which passed our mark. It missed on 3d metals on a site, on interstitials and in Ge. On 98 measured levels DD-RSH-CAM was 16% of the gap off on average, which passed our mark. It missed on 3d metals on a site, on interstitials, in Ge, on single acceptors, on interstitial hydrogen and on 3d metals. The tests of the method as it's run here weren't blind: the calculation, and our rules for which values count, were refined after results on those cases had been seen, though nothing was fitted to them. In earlier blind tests against measurement, all three passed our mark on hydrogen and missed it on single donors, and r²SCAN passed it on 3d metals and missed it on single acceptors. A level in the gap is never negative, so the tally of signs says nothing here."], "members": [{"member": "HfS2 (P-3m1)", "note": "It is (+1/−1) in HSE06 and DD-RSH-CAM. It isn't settled in r²SCAN+rVV10. It has no larger supercell.", "HSE06": 0.19, "DD-RSH-CAM": 0.32}, {"member": "HfZrO4 (Cmmm)", "note": "It rests on a trapped carrier's orbital in r²SCAN. It isn't settled in HSE06.", "r²SCAN": 0.88, "DD-RSH-CAM": 1.63}, {"member": "HfZrO4 (P-1)", "note": "It is (+1/−1) in HSE06 and DD-RSH-CAM. It rests on a trapped carrier's orbital in r²SCAN.", "r²SCAN": 1.09, "HSE06": 1.25, "DD-RSH-CAM": 2.03}, {"member": "HfZrO4 (P2_1)", "note": "It is (+1/−1) in each method.", "r²SCAN": 1.16, "HSE06": 1.34, "DD-RSH-CAM": 2.08}, {"member": "HfO2 (P2_1/c)", "note": "It is (+1/−1) in HSE06 and DD-RSH-CAM. It rests on a trapped carrier's orbital in r²SCAN. It was also given starting structures that our other runs suggested, which other members may have lacked.", "r²SCAN": 1.15, "HSE06": 1.17, "DD-RSH-CAM": 1.97}, {"member": "HfO2 (Pca2_1)", "note": "It is (+1/−1) in each method. It was also given starting structures that our other runs suggested, which other members may have lacked.", "r²SCAN": 1.11, "HSE06": 1.29, "DD-RSH-CAM": 2.04}, {"member": "HfO2 (P4_2/nmc)", "note": "It is (+1/−1) in each method.", "r²SCAN": 1.42, "HSE06": 1.59, "DD-RSH-CAM": 2.27}, {"member": "HfSiO4 (I4_1/amd)", "note": "It is (+1/−1) in HSE06 and DD-RSH-CAM. It rests on a trapped carrier's orbital in r²SCAN.", "r²SCAN": 1.32, "HSE06": 1.0, "DD-RSH-CAM": 2.14}], "agreement": {"margin": 0.05, "all methods": {"on_each_member's_sign": {"agree": 8, "disagree": 0}, "on_each_pair's_order": {"agree": 17, "disagree": 5, "too_close_to_tell": 5}}, "HSE06 against DD-RSH-CAM": {"on_each_member's_sign": {"agree": 7, "disagree": 0}, "on_each_pair's_order": {"agree": 14, "disagree": 4, "too_close_to_tell": 3}, "mean_difference": -0.717, "mean_absolute_difference_as_percent_of_the_mean_size": 39.1, "mean_absolute_difference_in_changes_between_members_as_percent_of_their_mean_size": 53.0}, "r²SCAN against DD-RSH-CAM": {"on_each_member's_sign": {"agree": 7, "disagree": 0}, "on_each_pair's_order": {"agree": 15, "disagree": 1, "too_close_to_tell": 5}, "mean_difference": -0.861, "mean_absolute_difference_as_percent_of_the_mean_size": 42.6, "mean_absolute_difference_in_changes_between_members_as_percent_of_their_mean_size": 38.5}}}, {"quantity": "formation energy from the elements at 0 K, with the Fermi level in mid-gap, in eV", "methods_and_checks": ["The guest comes from its element at 0 K, and any atom that it replaces returns to its own, so no compound limits their chemical potentials. The Fermi level is in the middle of HSE06's gap, and each method has its own lowest charge there. The elements have r²SCAN's structures and magnetic orders in each method, but for weak moments and moves worth under 0.05 eV, and any change that r²SCAN found in a larger supercell is added in each. Unless it's noted otherwise, the r²SCAN and rev-vdW-DF2 values are VASP's, shifted by our DFT code's difference from it on single points in r²SCAN. The HSE06 value comes from the same code and supercells as its levels, with no dispersion forces. The rev-vdW-DF2 value comes from single points in VASP on r²SCAN's structures and spins, at each charge within 0.5 eV of the lowest in r²SCAN. HSE06's and rev-vdW-DF2's formation energies haven't been checked against measurements."], "members": [{"member": "HfS2 (P-3m1)", "note": "HSE06's value rests on elemental Hf, and a hybrid is poorly suited to a metal with partly filled d bands. It has no larger supercell.", "r²SCAN+rVV10": 2.89, "HSE06": 2.91, "rev-vdW-DF2": 2.54}, {"member": "HfZrO4 (Cmmm)", "note": "HSE06's value rests on elemental Hf, and a hybrid is poorly suited to a metal with partly filled d bands. The shift of VASP's values is 0.21 eV downwards.", "r²SCAN": 3.18, "HSE06": 3.29, "rev-vdW-DF2": 2.71}, {"member": "HfZrO4 (P-1)", "note": "HSE06's value rests on elemental Hf, and a hybrid is poorly suited to a metal with partly filled d bands.", "r²SCAN": 3.69, "HSE06": 3.77, "rev-vdW-DF2": 3.31}, {"member": "HfZrO4 (P2_1)", "note": "HSE06's value rests on elemental Hf, and a hybrid is poorly suited to a metal with partly filled d bands.", "r²SCAN": 3.48, "HSE06": 3.52, "rev-vdW-DF2": 3.13}, {"member": "HfO2 (P2_1/c)", "note": "HSE06's value rests on elemental Hf, and a hybrid is poorly suited to a metal with partly filled d bands. It was also given starting structures that our other runs suggested, which other members may have lacked.", "r²SCAN": 3.52, "HSE06": 3.58, "rev-vdW-DF2": 3.15}, {"member": "HfO2 (Pca2_1)", "note": "HSE06's value rests on elemental Hf, and a hybrid is poorly suited to a metal with partly filled d bands. It was also given starting structures that our other runs suggested, which other members may have lacked.", "r²SCAN": 3.3, "HSE06": 3.36, "rev-vdW-DF2": 2.99}, {"member": "HfO2 (P4_2/nmc)", "note": "HSE06's value rests on elemental Hf, and a hybrid is poorly suited to a metal with partly filled d bands. The shift of VASP's values is 0.21 eV downwards.", "r²SCAN": 2.67, "HSE06": 2.79, "rev-vdW-DF2": 2.39}, {"member": "HfSiO4 (I4_1/amd)", "note": "HSE06's value rests on elemental Hf, and a hybrid is poorly suited to a metal with partly filled d bands.", "r²SCAN": 4.08, "HSE06": 4.14, "rev-vdW-DF2": 3.6}], "agreement": {"margin": 0.1, "all methods": {"on_each_member's_sign": {"agree": 8, "disagree": 0}, "on_each_pair's_order": {"agree": 26, "disagree": 0, "too_close_to_tell": 2}}, "rev-vdW-DF2 against HSE06": {"on_each_member's_sign": {"agree": 8, "disagree": 0}, "on_each_pair's_order": {"agree": 26, "disagree": 0, "too_close_to_tell": 2}, "mean_difference": -0.442, "mean_absolute_difference_as_percent_of_the_mean_size": 12.9, "mean_absolute_difference_in_changes_between_members_as_percent_of_their_mean_size": 17.3}, "r²SCAN against HSE06": {"on_each_member's_sign": {"agree": 7, "disagree": 0}, "on_each_pair's_order": {"agree": 19, "disagree": 0, "too_close_to_tell": 2}, "mean_difference": -0.0757, "mean_absolute_difference_as_percent_of_the_mean_size": 2.2, "mean_absolute_difference_in_changes_between_members_as_percent_of_their_mean_size": 6.9}}}]}